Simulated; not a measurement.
{"formula": "Bi4Ge3O12", "space_group": "I-43d", "property": "the electronic and static permittivities, Born charges and optical vibrations at Γ", "method": {"name": "the dielectric response, starting from the crystal as relaxed in r²SCAN0", "program": "our DFT code", "run_in": "r²SCAN0", "as_run": ["Our DFT code calculated the response to a field and the vibrations at Γ by perturbation theory in r²SCAN0, for the relaxed crystal. The force constants come from a coarser k-mesh than usual, and are corrected by the change that r²SCAN shows between the two."], "by_quantity": ["birefringence: r²SCAN0, of the electrons alone, at long wavelengths; in size", "refractive index: r²SCAN0, of the electrons alone, at long wavelengths"], "in_general": "Perturbation theory gives the electronic permittivity and, except in most magnets, the Born charges. Where it can't take the ground state's functional, another stands in. Harmonic vibrations give the ions' part. Against measurements, r²SCAN's electronic permittivity was typically 5% off (HSE06's 2%), at worst 31% high or 66% low, and the top frequency 3%. Across 120 crystals, r²SCAN's static permittivity was typically 4% off below 20, and 21% above. Our DFT code gives the electrons' response and force constants. A repeat uses VASP. Our own scripts take slopes where runs give only forces or Berry phases, impose symmetry and sum rules, find the modes, and apply Gonze and Lee's formulas."}, "notes": ["Our DFT code calculated the response to a field and the vibrations at Γ by perturbation theory in r²SCAN0, for the relaxed crystal. The force constants come from a coarser k-mesh than usual, and are corrected by the change that r²SCAN shows between the two."], "values": {"electronic_permittivity": 3.74, "static_permittivity": 13.8, "refractive_index": 1.934, "birefringence": 0, "lowest_optical_vibration_at_Γ_in_cm⁻¹": 54, "highest_vibration_at_Γ_without_the_longitudinal_shift_in_cm⁻¹": 860, "highest_vibration_at_Γ_with_the_longitudinal_shift_in_cm⁻¹": 860}, "structure": {"cell": {"a": 10.505}, "sites": [["Bi", "16c", 0.088, 0.088, 0.088], ["Ge", "12a", 0.375, 0, 0.25], ["O", "48e", 0.037, 0.1225, 0.6819]], "relaxed_in": "r²SCAN0", "starting_structure": "a measured one from the Crystallography Open Database"}, "notes_on_the_results": {"notes": ["Electronic permittivity ε∞, with the ions held: 3.74. Well below the gap and above the vibrations, the mean gives a refractive index of 1.934.", "Born charges in e, as means over directions: Bi +4.21 (principal values +3.49, +4.57 and +4.57), Ge +3.73, O −2.34 (principal values −3.50, −2.36 and −1.15).", "Static permittivity, with the ions free and the cell held: 13.8. Of the 10.0 that the ions add to the mean, 4.27 comes from the vibration at 152 cm⁻¹ (kinetic energy 41% O, 33% Ge and 26% Bi), 1.69 from that at 374 cm⁻¹ (70% O and 28% Ge) and 1.24 from that at 193 cm⁻¹ (72% O and 24% Ge). The lowest vibration that adds 0.1 or more is at 66 cm⁻¹ (84% Bi), and adds 1.03. The polar vibrations' mean frequency, weighted by what each adds and taken over inverse squares, is 145 cm⁻¹.", "Optical vibrations at Γ, without the longitudinal shift, run from 54 to 860 cm⁻¹, and number 111. The lowest one's kinetic energy is 79% Bi and 15% O, and the highest one's 99% O. With the field that a long polar wave brings, the polar vibrations reach 859 cm⁻¹ at most, so the highest frequency is still the 860 of one that isn't polar."]}, "run_times": {"this_calculation": ["Our DFT code, r²SCAN0 DFPT Γ-point phonons with their ground state (38 atoms, 2×2×2 k-mesh): 21 min on 32 vCPUs (Intel Xeon).", "Our DFT code, r²SCAN DFPT Γ-point phonons with their ground state, 2 runs (38 atoms): 3.5 min (2×2×2 k-mesh) and 5.7 min (3×3×3 k-mesh) on 16 vCPUs (AMD EPYC).", "Our DFT code, r²SCAN0 single point (38 atoms, 2×2×2 k-mesh): 84 s on 16 vCPUs (Intel Xeon).", "Our DFT code, r²SCAN0 DFPT permittivity and Born charges with their ground state (38 atoms, 2×2×2 k-mesh): 3.9 min on 32 vCPUs (Intel Xeon).", "Together these used 16 vCPU-hours."]}}